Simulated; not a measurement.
{"formula": "Sr(BrO3)2", "space_group": "Cc", "property": "Bader charges", "method": {"name": "r²SCAN, with Bader's analysis of the density", "program": "our DFT code", "known_error": "In our tests on over 100 crystals, our DFT code's and VASP's mean charges of an element differed by 0.01 e in the median, and by about 0.3 e at most, in perchlorates, where our DFT code's match a calculation with all the electrons."}, "notes": ["A Bader charge is not an oxidation state: in a salt it's usually smaller, and in an alloy it also counts how the atoms share the space.", "Our own script averages the atoms' charges, and gives any maximum of the density on a bond between two like atoms of a non-metal or metalloid to those atoms.", "The remaining notes are on the crystal's structure and ground state.", "The gap in r²SCAN is typically 20 to 30% too narrow, by our tests."], "values": {"mean_charges_e": {"Sr": 1.72, "Br": 2.16, "O": -1.01}, "mean_basin_volumes_Å3": {"Sr": 16.9, "Br": 15.2, "O": 16.0}}, "structure": {"cell": {"a": 7.591, "b": 11.775, "c": 7.435, "beta": 120.22}, "sites": [["Sr", "4a", 0, 0.1243, 0], ["Br", "4a", 0.0321, 0.4371, 0.9703], ["Br", "4a", 0.0914, 0.1855, 0.5447], ["O", "4a", 0.0297, 0.0815, 0.3709], ["O", "4a", 0.148, 0.1139, 0.7583], ["O", "4a", 0.1669, 0.4684, 0.4272], ["O", "4a", 0.1986, 0.3335, 0.1037], ["O", "4a", 0.3176, 0.2255, 0.5869], ["O", "4a", 0.3896, 0.1243, 0.2404]], "relaxed_in": "r²SCAN", "starting_structure": "a calculated one from the Materials Project"}, "ground_state": {"method": "r²SCAN", "program": "our DFT code", "energy_above_hull_meV_per_atom": 98, "magnetic_order": "none"}, "run_times": {"this_property": ["Our DFT code, r²SCAN single point with Bader charges (18 atoms, 150 k-points): 18 s on 16 vCPUs (AMD EPYC)."]}}